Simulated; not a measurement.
{"formula": "BiScTe3", "space_group": "R3m", "property": "point defect", "of": {"defect": "Mg on Sc's site"}, "method": {"name": "DD-RSH-CAM supercell at one k-point, with the atoms held where r²SCAN+rVV10 left them after a search in PBEsol, and corrected for its size", "program": "VASP 6.6.1, with our DFT code for the band gap and the permittivities, and pydefect 0.10.1 for the correction", "known_error": "Four deep acceptors' levels were 0.4 to 1.2 eV deeper than measured."}, "notes": ["Charges from +1 to −1 were calculated, in a supercell of 50 atoms whose images lie 11.2 Å apart. There, at one mean-value k-point, away from Γ, VASP relaxed nine defect structures with PBEsol, and then, with r²SCAN+rVV10, the best at each charge that the defect held. A relaxation stops, often at its first step in the second functional, once it is predicted to gain under 4 meV more in the first or 8 meV in the second, and that gain is counted. One that runs out of steps may have up to 50 meV left. The size correction (after Kumagai and Oba) uses a static permittivity of 17 to 43 by axis.", "VASP then ran DD-RSH-CAM on two of the defect's structures and on the perfect cell, with the atoms held. Those are the states that were stable in r²SCAN or might become so, and the hybrid hasn't tested any other charge. The valence-band top is the perfect cell's highest level, moved by r²SCAN's step from its k-point to the true top, and the gap of 1.2 eV is DD-RSH-CAM's by our DFT code. Spin–orbit coupling is left out, and may narrow that gap by up to about 1 eV. DD-RSH-CAM's share of exact exchange falls from 100% at short range to 7% at long range, which is the inverse of the crystal's electronic permittivity, and is half way between at 0.4 Å.", "Only the nearest neighbours are listed, so longer bonds may be left out.", "A shallow level's depth isn't the hybrid's own, since the model takes its mass and permittivity from the study in r²SCAN.", "The remaining notes are on the crystal's structure and ground state.", "Without spin–orbit coupling, the gap in r²SCAN+rVV10 of a compound of Pb, Bi or Po can be far wider than the real one, as it is in PbTe and Bi₂Te₃.", "With spin–orbit coupling a gap in r²SCAN+rVV10 is usually too narrow, so it needn't be nearer the real one than the gap without."], "caution": "Some of these results are doubtful; see the notes after them.", "values": {"host_band_gap_eV": 1.24, "stable_charges": [0, -1], "transition_levels": [{"charges": "0/-1", "above_valence_band_eV": 0.0, "below_conduction_band_eV": 1.24, "kind": "shallow acceptor"}]}, "structure": {"cell": {"a": 4.248, "c": 30.965}, "sites": [["Bi", "3a", 0, 0, 0], ["Sc", "3a", 0, 0, 0.2038], ["Te", "3a", 0, 0, 0.3895], ["Te", "3a", 0, 0, 0.5946], ["Te", "3a", 0, 0, 0.8221]], "relaxed_in": "r²SCAN+rVV10", "starting_structure": "a calculated one, made by putting other elements into a structure from the Materials Project or the Crystallography Open Database and relaxing it with the learned potential PET-OMat"}, "ground_state": {"method": "r²SCAN+rVV10", "program": "our DFT code", "energy_above_hull_meV_per_atom": 23, "magnetic_order": "none"}, "notes_on_the_results": {"notes": ["As the Fermi level rises through the gap, the defect's charge goes from 0 to −1. (0/−1) is shallow: no deeper state of its hole was found, and a hydrogen-like model with a calculated band mass of 0.59 free-electron masses binds it by under 0.01 eV. No positive state was found to be stable in the gap.", "Counting from the valence-band top, the study from r²SCAN+rVV10's energies, in HSE06's gap of 1.3 eV, has (0/−1) shallow, under 0.01 eV from the valence-band top by a hydrogen-like model.", "At a charge of −1, it has 6 Te at 2.85 to 3.15 Å, where Sc had 6 Te at 2.87 to 3.03 Å.", "In DD-RSH-CAM some of the charge is in a band at a charge of 0, so that state is left out.", "These further numbers aren't settled. A state at a charge of 0 isn't counted, since some of the charge is in a band. If it is counted, then by DD-RSH-CAM's own states, at 0 and −1, (0/−1) lies 0.22 eV inside the valence band. The energy of so spread a hole depends on the cell. At its one k-point, the perfect crystal's highest filled level lies 0.41 eV below the valence-band top, and the hole gains up to 0.11 eV by exchange with itself."]}, "run_times": {"this_property": ["Our DFT code, r²SCAN DFPT permittivity and Born charges with their ground state (5 atoms, 169 k-points, further k-points of its own for the field's response): 39 s on 16 vCPUs (AMD EPYC).", "Our DFT code, RPA@r²SCAN dielectric matrix at one q-point with its ground state (5 atoms, 4 k-points, 673 empty bands, 150 eV screening cutoff): 11 s on 16 vCPUs (AMD EPYC).", "Our DFT code, DD-RSH-CAM single point (5 atoms, 100 k-points): 50 s on 16 vCPUs (AMD EPYC).", "Our DFT code, DD-RSH-CAM's screened stand-in single point with band energies (5 atoms, 100 k-points, bands at 3 k-points): 87 s on 16 vCPUs (AMD EPYC).", "Our DFT code, r²SCAN single point, 2 runs (5 atoms): 5 s (64 k-points) and 17 s (338 k-points) on 4 vCPUs (Intel Xeon).", "Our DFT code, r²SCAN single point with band energies, 5 runs (5 atoms): from 4 s (121 k-points, bands at 4 k-points) to 8 s (64 k-points, bands at 49 k-points) on 4 vCPUs, summing to 30 s.", "Our DFT code, HSE06 single point with band energies (5 atoms, 100 k-points, bands at 3 k-points): 93 s on 16 vCPUs (AMD EPYC).", "Our DFT code, r²SCAN DFPT Γ-point phonons, permittivity and Born charges with their ground state (5 atoms, 169 k-points, further k-points of its own for the field's response): 38 s on 16 vCPUs (AMD EPYC).", "pydefect, finite-size charge corrections, 9 runs: 2 to 3 s each on 4 vCPUs, summing to 20 s.", "Its runs, timed or not, include those on the perfect crystal, and the semilocal search for the defect's structures."]}}